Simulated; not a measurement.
{"material": "amorphous SiO₂/largely crystalline HfO₂ with an oxide layer of 50% Dy and 50% Gd", "family": "dipole layers between amorphous silica and largely crystalline hafnia", "design": {"dopant": "Dy", "codopant": "Gd", "share": 50}, "added_cations_1e14_per_cm2": {"Dy": 3.63, "Gd": 3.63}, "method": "Learned potentials made this structure. NEP89 quenched the two films, and PET-MAD relaxed them, and then, with every mass set to 25 u, melted the middle of the stack at 5000 K, held it at 3200 K for 4.5 ps, cooled it to 1400 K in 9 ps and then to 100 K, and relaxed it. r²SCAN in VASP at 420 eV (PAW, Γ point, dipole correction) then relaxed it for up to 12 steps, towards 0.12 eV/Å. Atoms tagged 0 stayed where the potentials put them, and those tagged 2 moved as one body. A threshold shift is the vacuum step of a blank, which is the same stack with a layer of HfO₂, less this stack's. The learned potential is poor for open 4f shells, so it melted Y in place of Dy, and only the DFT relaxation tells the two apart. There Dy is trivalent, with its 4f electrons held in the core, so their levels are left out of the gap. The learned potential is poor for open 4f shells, so it melted Y in place of Gd, and only the DFT relaxation tells the two apart. There Gd is trivalent, with its 4f electrons held in the core, so their levels are left out of the gap. Our DFT code has no PAW file of Eu, Gd or Yb with 4f in the core, so VASP calculated these cells. The undoped ones are our DFT code's.", "check_against_measurements": "This method missed its check: for six elements, differences between mean shifts were 0.32 V off, where 0.25 was allowed and predicting no change gives 0.44. That supports a large change's direction, and not its size. The other quantities are unchecked. Measured with Dy alone, in other stacks: about −0.25 V from a 1 nm cap, of which an unknown share reached the interface (Van Elshocht et al., Journal of Vacuum Science and Technology B 27, 209, 2009). Measured with Gd alone, in other stacks: about −0.35 V from a cap of unknown dose, though +0.11 V without the gate's silicon overlayer (Caraveo-Frescas et al., Applied Physics Letters, 2012).", "limits": "There is no silicon channel, gate metal or fixed charge, and the layer was put at the interface by hand. The potentials have no explicit long-range electrostatics. PET-MAD's energies favour large dipoles more than r²SCAN's do, so it probably exaggerates differences between layers. The slab's free faces can set its gap. The melt's height is fixed by an assumed volume for each oxide, which the added thickness mostly repeats.", "note": "This is one small glass. Its step scatters from glass to glass by 0.6 to 1.2 V, depending on the layer, so only the mean of many is a prediction. A state's shares are of its weight inside VASP's PAW spheres, and another division would give other shares.", "caution": "Some of these results are doubtful; see the notes after them.", "zero_of_the_shifts": "The blank only adds HfO₂ to HfO₂, which should shift nothing, yet its vacuum step lies 0.26 ± 0.05 V from that of the stack with no layer, for an unknown cause. So the zero of these shifts is unsure by about that much, and those from the blank were mostly more negative than the measured ones.", "threshold_shift_of_all_cells_V": {"mean": -0.397, "standard_error": 0.07, "cells": 128, "mean_from_the_stack_with_no_layer": -0.133}, "r2SCAN": {"vacuum_step_hafnia_less_silica_eV": -0.966, "slab_gap_eV": 4.114, "highest_filled_state_shares": {"O": 0.9, "Si": 0.0, "Hf": 0.05, "Gd": 0.02, "Dy": 0.03}, "lowest_empty_state_shares": {"O": 0.14, "Si": 0.0, "Hf": 0.85, "Gd": 0.01, "Dy": 0.0}, "threshold_shift_V": -0.864, "largest_force_left_eV_per_angstrom": 0.126, "dopants": {"Dy": {"effective_coordination_number": 5.57, "oxygen_bond_angstrom": 2.297, "share_of_its_oxygens_on_Si": 0.35, "share_of_its_oxygens_on_Hf": 0.8}, "Gd": {"effective_coordination_number": 5.76, "oxygen_bond_angstrom": 2.316, "share_of_its_oxygens_on_Si": 0.33, "share_of_its_oxygens_on_Hf": 0.75}}, "Si_O_Si_bridges": 41, "oxygens_on_one_Si": 14, "O_O_bonds": 0}, "structure_from_the_learned_potentials": {"cell_angstrom": [10.5, 10.5, 29.0], "elements": "O O Si O O Si O O O O Si Si O Si O O Si Si Si O Si O O O Si Si O O O O Si Si O O O O Si O O O O O Si O Si Si O Si O O O O Si O O O O O O O O Si O Si Si Si O O Si O O O O O Hf O O O O O O Hf Hf Hf Hf O Hf Hf O O O O O O O Hf O Hf O O O O O O Hf O Hf Hf O O Hf O Hf O O O O O Hf Hf Hf O O Hf O O O Hf O O O Hf Hf O O Hf O O O O Hf Hf O O O Gd O Gd O Dy Dy O O O O Gd O Dy O Dy O O Gd O", "tags": "10011100110111100111001010010100011010000001010000110001011001111111010121122121211112211111222221211221122211222122111111112222111221221211222211111111111111111111", "positions_angstrom": [[7.471, 9.823, 12.182], [4.109, 6.675, 7.325], [1.584, 4.051, 7.848], [8.128, 9.429, 9.783], [6.948, 5.633, 11.257], [0.953, 3.953, 10.937], [2.352, 7.379, 5.571], [8.678, 5.124, 7.465], [2.226, 3.425, 11.789], [8.589, 3.577, 9.518], [1.629, 8.667, 6.292], [7.542, 4.938, 12.617], [0.657, 0.951, 15.443], [1.914, 8.614, 9.491], [5.781, 1.332, 12.098], [1.655, 8.47, 7.918], [7.398, 9.168, 8.381], [3.321, 7.11, 11.485], [6.749, 0.399, 11.185], [3.231, 5.728, 12.431], [3.836, 0.393, 6.15], [2.869, 3.189, 7.38], [3.579, 0.733, 13.602], [0.127, 3.354, 7.684], [10.196, 6.333, 12.73], [7.943, 5.652, 6.101], [7.91, 9.407, 5.281], [9.794, 7.695, 11.956], [6.96, 10.434, 7.461], [2.158, 7.222, 10.324], [5.672, 6.67, 7.744], [6.789, 10.482, 5.84], [5.194, 10.15, 5.6], [0.822, 9.507, 10.349], [3.375, 9.344, 9.662], [5.534, 3.272, 6.506], [9.975, 0.438, 14.412], [0.074, 8.82, 5.804], [6.182, 8.06, 8.44], [6.534, 6.389, 6.413], [7.602, 4.289, 5.228], [2.514, 9.981, 5.898], [3.943, 3.288, 6.15], [3.325, 1.187, 10.444], [9.007, 8.393, 6.007], [4.87, 1.674, 13.352], [3.984, 0.674, 7.755], [2.973, 6.073, 6.319], [8.116, 2.613, 7.131], [3.692, 1.853, 5.396], [8.1, 3.502, 12.127], [1.546, 4.31, 9.476], [9.042, 3.619, 7.979], [3.614, 4.779, 5.496], [7.008, 1.477, 5.196], [4.734, 6.891, 10.688], [8.846, 6.849, 5.454], [0.292, 5.242, 11.667], [8.687, 1.378, 14.471], [8.65, 8.45, 7.605], [5.913, 5.393, 8.712], [4.136, 0.299, 9.377], [8.113, 1.288, 10.763], [8.78, 2.755, 10.89], [3.626, 4.178, 12.015], [5.613, 5.552, 10.336], [6.455, 4.83, 13.77], [4.686, 4.279, 10.795], [7.038, 2.917, 5.965], [5.716, 0.094, 9.91], [1.665, 5.462, 7.07], [4.299, 3.256, 13.191], [0.469, 5.998, 23.798], [1.616, 3.612, 18.309], [2.742, 4.476, 19.726], [8.109, 7.739, 21.789], [5.389, 0.744, 21.984], [7.017, 2.746, 19.434], [8.153, 2.488, 23.744], [7.091, 8.165, 17.574], [0.464, 2.498, 23.803], [3.405, 7.722, 19.588], [0.234, 7.697, 19.539], [5.317, 3.929, 15.117], [7.53, 7.842, 19.644], [0.462, 9.501, 23.804], [6.861, 4.239, 23.371], [5.499, 9.484, 18.098], [5.216, 9.838, 16.028], [1.753, 6.325, 19.524], [6.698, 0.854, 17.685], [1.688, 6.226, 16.51], [8.109, 4.237, 21.786], [8.153, 9.484, 23.75], [5.388, 4.244, 21.981], [1.611, 7.749, 23.375], [0.139, 0.746, 21.987], [2.724, 0.555, 19.546], [2.859, 7.755, 21.788], [3.678, 2.493, 20.004], [9.462, 9.59, 15.296], [8.109, 0.736, 21.791], [5.388, 7.747, 21.983], [9.277, 4.352, 17.74], [2.514, 4.377, 16.577], [0.136, 7.749, 21.988], [4.273, 2.495, 22.27], [6.86, 7.74, 23.374], [5.54, 7.76, 19.441], [0.717, 3.891, 15.804], [1.609, 0.749, 23.378], [8.158, 5.983, 23.744], [9.524, 2.493, 22.273], [7.088, 5.789, 19.187], [5.712, 2.492, 23.798], [2.905, 9.5, 23.749], [4.092, 0.635, 18.081], [9.357, 9.141, 20.089], [8.389, 4.292, 19.526], [9.34, 9.47, 11.378], [0.293, 9.725, 16.89], [9.314, 0.556, 17.771], [10.224, 7.86, 17.617], [8.063, 0.925, 19.367], [2.86, 4.247, 21.785], [2.91, 5.999, 23.739], [2.907, 2.502, 23.747], [9.526, 5.993, 22.272], [1.711, 9.088, 19.452], [9.432, 6.172, 20.142], [4.125, 5.908, 20.25], [9.522, 9.496, 22.276], [6.858, 0.739, 23.376], [4.08, 9.639, 20.12], [5.716, 5.993, 23.795], [4.277, 5.996, 22.267], [3.743, 2.77, 16.111], [0.138, 4.244, 21.987], [3.971, 4.63, 18.127], [3.964, 7.926, 17.66], [1.614, 4.246, 23.373], [4.272, 9.496, 22.274], [5.711, 9.492, 23.802], [2.859, 0.753, 21.792], [8.789, 5.729, 13.32], [10.16, 5.784, 16.157], [6.235, 4.18, 16.792], [5.591, 6.232, 17.681], [6.88, 9.822, 19.709], [3.259, 0.473, 15.952], [0.008, 2.462, 17.348], [5.79, 1.859, 14.678], [0.594, 6.581, 14.056], [1.511, 0.715, 17.886], [3.095, 8.32, 12.551], [2.29, 10.468, 11.916], [1.942, 9.144, 15.823], [7.254, 0.215, 15.667], [3.987, 5.451, 15.409], [2.59, 7.293, 14.87], [0.012, 0.021, 12.876], [9.47, 2.464, 20.042], [5.23, 2.62, 18.196], [10.408, 2.691, 11.034]]}, "structure_after_r2SCAN": {"cell_angstrom": [10.5, 10.5, 29.0], "elements": "O O Si O O Si O O O O Si Si O Si O O Si Si Si O Si O O O Si Si O O O O Si Si O O O O Si O O O O O Si O Si Si O Si O O O O Si O O O O O O O O Si O Si Si Si O O Si O O O O O Hf O O O O O O Hf Hf Hf Hf O Hf Hf O O O O O O O Hf O Hf O O O O O O Hf O Hf Hf O O Hf O Hf O O O O O Hf Hf Hf O O Hf O O O Hf O O O Hf Hf O O Hf O O O O Hf Hf O O O Gd O Gd O Dy Dy O O O O Gd O Dy O Dy O O Gd O", "tags": "10011100110111100111001010010100011010000001010000110001011001111111010121122121211112211111222221211221122211222122111111112222111221221211222211111111111111111111", "positions_angstrom": [[7.588, 9.803, 12.171], [4.109, 6.675, 7.325], [1.584, 4.051, 7.848], [8.029, 9.533, 9.805], [7.075, 5.631, 11.182], [1.03, 3.931, 10.908], [2.352, 7.379, 5.571], [8.678, 5.124, 7.465], [2.288, 3.411, 11.782], [8.616, 3.574, 9.518], [1.629, 8.667, 6.292], [7.69, 4.97, 12.55], [0.815, 0.977, 15.154], [1.94, 8.596, 9.477], [5.967, 1.313, 11.868], [1.655, 8.47, 7.918], [7.398, 9.168, 8.381], [3.402, 7.115, 11.462], [6.915, 0.276, 11.008], [3.306, 5.706, 12.345], [3.836, 0.393, 6.15], [2.869, 3.189, 7.38], [3.758, 0.73, 13.358], [0.127, 3.354, 7.684], [10.332, 6.384, 12.576], [7.943, 5.652, 6.101], [7.91, 9.407, 5.281], [9.816, 7.68, 11.765], [6.96, 10.434, 7.461], [2.244, 7.208, 10.283], [5.672, 6.67, 7.744], [6.789, 10.482, 5.84], [5.194, 10.15, 5.6], [0.804, 9.48, 10.263], [3.355, 9.404, 9.686], [5.534, 3.272, 6.506], [10.067, 0.483, 14.226], [0.074, 8.82, 5.804], [6.182, 8.06, 8.44], [6.534, 6.389, 6.413], [7.602, 4.289, 5.228], [2.514, 9.981, 5.898], [3.943, 3.288, 6.15], [3.419, 1.269, 10.388], [9.007, 8.393, 6.007], [5.071, 1.647, 13.121], [3.984, 0.674, 7.755], [2.973, 6.073, 6.319], [8.116, 2.613, 7.131], [3.692, 1.853, 5.396], [8.228, 3.508, 12.112], [1.636, 4.284, 9.457], [9.042, 3.619, 7.979], [3.614, 4.779, 5.496], [7.008, 1.477, 5.196], [4.841, 6.924, 10.7], [8.846, 6.849, 5.454], [0.345, 5.249, 11.532], [8.822, 1.466, 14.407], [8.65, 8.45, 7.605], [5.913, 5.393, 8.712], [4.186, 0.318, 9.354], [8.279, 1.248, 10.704], [8.872, 2.735, 10.87], [3.698, 4.168, 11.915], [5.691, 5.573, 10.329], [6.59, 4.926, 13.688], [4.748, 4.294, 10.7], [7.038, 2.917, 5.965], [5.753, 0.02, 9.809], [1.665, 5.462, 7.07], [4.477, 3.225, 12.994], [0.406, 5.97, 23.273], [1.524, 3.603, 17.823], [2.631, 4.455, 19.235], [8.046, 7.711, 21.264], [5.326, 0.716, 21.459], [6.967, 2.7, 19.058], [8.09, 2.46, 23.218], [7.104, 8.336, 17.115], [0.4, 2.47, 23.278], [3.314, 7.689, 19.067], [0.164, 7.611, 19.122], [5.422, 3.876, 14.874], [7.454, 7.888, 19.131], [0.399, 9.473, 23.279], [6.798, 4.211, 22.846], [5.418, 9.482, 17.64], [5.169, 9.809, 15.628], [1.685, 6.292, 19.107], [6.591, 0.792, 17.352], [1.725, 6.146, 16.234], [8.046, 4.209, 21.26], [8.09, 9.456, 23.224], [5.325, 4.216, 21.456], [1.548, 7.721, 22.85], [0.076, 0.718, 21.462], [2.622, 0.542, 19.124], [2.796, 7.727, 21.263], [3.57, 2.449, 19.557], [9.564, 9.598, 15.013], [8.046, 0.708, 21.266], [5.325, 7.719, 21.458], [9.208, 4.334, 17.276], [2.484, 4.293, 16.119], [0.073, 7.721, 21.463], [4.21, 2.467, 21.745], [6.796, 7.712, 22.848], [5.45, 7.766, 18.896], [0.703, 3.886, 15.321], [1.546, 0.721, 22.853], [8.095, 5.955, 23.219], [9.461, 2.465, 21.747], [7.072, 5.836, 18.764], [5.649, 2.464, 23.273], [2.842, 9.472, 23.223], [3.958, 0.569, 17.65], [9.309, 9.14, 19.588], [8.3, 4.269, 19.034], [9.429, 9.486, 11.326], [0.289, 9.699, 16.717], [9.165, 0.524, 17.307], [10.141, 7.787, 17.227], [7.99, 0.886, 18.963], [2.797, 4.219, 21.26], [2.847, 5.971, 23.214], [2.844, 2.474, 23.221], [9.463, 5.965, 21.746], [1.609, 9.027, 18.817], [9.422, 6.075, 19.661], [4.068, 5.893, 19.713], [9.459, 9.468, 21.75], [6.795, 0.711, 22.85], [3.951, 9.569, 19.641], [5.653, 5.965, 23.27], [4.214, 5.968, 21.741], [3.78, 2.727, 15.718], [0.075, 4.216, 21.462], [3.889, 4.523, 17.704], [3.855, 7.807, 17.103], [1.551, 4.218, 22.848], [4.209, 9.468, 21.748], [5.648, 9.464, 23.276], [2.796, 0.725, 21.266], [8.951, 5.763, 13.258], [10.147, 5.813, 15.739], [6.29, 4.069, 16.566], [5.468, 6.114, 17.287], [6.773, 9.801, 19.336], [3.22, 0.502, 15.56], [-0.116, 2.471, 16.854], [5.976, 1.845, 14.45], [0.784, 6.709, 13.817], [1.29, 0.8, 17.677], [3.165, 8.342, 12.491], [2.354, 10.495, 11.808], [1.917, 9.188, 15.67], [7.379, 0.105, 15.437], [4.116, 5.414, 15.182], [2.808, 7.395, 14.896], [0.059, 0.077, 12.682], [9.414, 2.446, 19.554], [5.151, 2.533, 17.836], [10.5, 2.668, 10.975]]}, "notes_on_the_results": {"known_limit": "Where our DFT code holds a lanthanide's 4f shell in the core, it uses pslibrary's PAW files with an added f projector. That projector was set by agreement with VASP, so a repeat in VASP isn't wholly independent. "}, "run_times": ["melt and quench of 2 cells with the learned potential PET-MAD, 64 runs (164 atoms): 2,118 to 5,476 s each on 4 vCPUs (AMD EPYC, Intel Xeon).", "r²SCAN relaxation in VASP, 128 runs (164 atoms): 1,031 to 5,583 s each on 16 vCPUs (AMD EPYC, Intel Xeon).", "HSE06 single point in VASP, 4 runs (164 atoms): 1,487 to 2,239 s each on 16 vCPUs (AMD EPYC)."]}